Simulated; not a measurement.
{"formula": "Ce3BiTe2", "space_group": "P-3m1", "property": "relaxed structure and formation energy", "method": {"name": "r²SCAN+rVV10", "program": "our DFT code"}, "notes": ["A learned potential took the relaxation's first steps, and DFT finished it. No distortion of lower symmetry was looked for, except any that an order of spins or orbitals brings, so the crystal may be unstable against one.", "The values with spin–orbit coupling rest on a further run, with no atom moved and the spins started along c. All the others leave it out. In our tests on six compounds, our DFT code and VASP differed by 0.01 eV per atom on average in the coupling's effect on the formation energy.", "The hull is built from a list of measured and predicted phases of these elements, in the same method. Most of those were relaxed by a learned potential and then loosely by DFT, which in a few left the potential's cell as it was.", "Without spin–orbit coupling, which lowers free atoms of Tl, Pb, Bi and Po, the cohesive energy is too high.", "The states at the Fermi level are averaged over about 0.1 eV.", "A label such as Ce1 counts that element's sites, in the structure's order.", "The formation energy is relative to fcc Ce, rhombohedral Bi and trigonal Te.", "Our list of phases has no other structure of this formula, so none was compared.", "r²SCAN leaves the 4f electron of trivalent Ce at the Fermi level, which can make an insulator a metal. A partly filled 4f shell has several states in r²SCAN, and a calculation can end in one that is up to 0.1 eV per atom above the lowest.", "r²SCAN+rVV10 can give a metal moments that are too large, or that the real one lacks, and can choose the wrong order.", "The moment on Ce is the spin alone, without the orbital moment, which opposes the spin and is usually larger."], "caution": "Some of these results are doubtful; see the notes after them.", "structure": {"cell": {"a": 4.575, "c": 11.177}, "sites": [["Ce", "1a", 0, 0, 0], ["Ce", "2d", "1/3", "2/3", 0.3319], ["Bi", "1b", 0, 0, 0.5], ["Te", "2d", "1/3", "2/3", 0.8344]], "relaxed_in": "r²SCAN+rVV10", "before_relaxation": {"source": "a calculated one from the Open Quantum Materials Database", "space_group": "P-3m1", "cell": {"a": 4.599, "c": 11.291}, "sites": [["Ce", "1a", 0, 0, 0], ["Ce", "2d", "1/3", "2/3", 0.3319], ["Bi", "1b", 0, 0, 0.5], ["Te", "2d", "1/3", "2/3", 0.8346]]}}, "values": {"formation_energy_eV_per_atom": -1.514, "energy_above_hull_meV_per_atom": 1, "cohesive_energy_eV_per_atom": 4.95, "band_gap_eV": 0.0, "states_at_fermi_level_per_eV_per_atom": 0.81, "unenhanced_sommerfeld_coefficient_mJ_per_K2_per_mol_of_atoms": 1.91, "density_g_per_cm3": 7.25, "volume_Å3_per_atom": 33.77, "magnetic_order": "ferrimagnetic", "kind_of_order_is_decided_in_this_method": true, "net_moment_μB_per_formula_unit": 1.02, "formation_energy_with_spin_orbit_eV_per_atom": -1.5, "band_gap_with_spin_orbit_eV": 0.0, "states_at_fermi_level_with_spin_orbit_per_eV_per_atom": 0.88, "dimensions_of_bonding": 3, "is_polar": false, "nearest_neighbours_Å": {"Ce–Te": 3.23, "Ce–Bi": 3.24}, "neighbours": {"Ce1": "6 Te at 3.23 Å [CeTe₆ octahedron]", "Ce2": "3 Te at 3.23 Å and 3 Bi at 3.24 Å", "Bi": "6 Ce at 3.24 Å [octahedron]", "Te": "6 Ce at 3.23 Å [TeCe₆ octahedron]"}, "lowest_mixture_of_other_formulas": [{"formula": "Ce2BiTe", "space_group": "P4/mmm", "share_of_atoms": 0.667, "formation_energy_eV_per_atom": -1.431, "structure_is_by_analogy": true}, {"formula": "CeTe", "space_group": "Fm-3m", "share_of_atoms": 0.333, "formation_energy_eV_per_atom": -1.684, "structure_is_from": "the Materials Project"}], "energy_above_that_mixture_meV_per_atom": 1}, "notes_on_the_results": {"notes": ["Through its 6 Te, Ce1 shares edges with 12 Ce, and corners with 6 Ce (Ce–Te–Ce 180°). Through its 3 Te, Ce2 shares edges with 3 Ce, and corners with 9 Ce (Ce–Te–Ce 90 to 180°). That count leaves out Bi.", "The relaxed crystal is itself among the listed phases, one from OQMD.", "Relaxing the crystal in its magnetic order failed or led to another order, so its structure is not its own minimum."], "on_the_method": {"known_error": "On compounds with a large volume per atom in our tests, it missed measured formation enthalpies by 0.06 eV per atom and volumes by 1.7% on average. Its competing phases and elements may have used any of our builds. Put on one zero, their energies agreed within 0.13 meV per atom in nine of ten, but about one magnetic run in fifty ended in another state."}}, "run_times": {"relaxation_and_ground_state": ["The learned potential PET-MAD, first guess at the structure, which DFT may not use (6 atoms): 10 s on 4 vCPUs (AMD EPYC).", "Our DFT code, r²SCAN+rVV10 single point, 6 runs (6 atoms, spin-polarised): from 36 s (75 k-points) to 4.8 min (243 k-points, light settings) on 4 vCPUs, summing to 14 min.", "Our DFT code, r²SCAN+rVV10 single point, 14 runs (spin-polarised): from 42 s (12 atoms, 144 k-points, light settings) to 25 min (12 atoms, 240 k-points) on 16 vCPUs, summing to 82 min.", "Our DFT code, r²SCAN+rVV10 relaxation, 3 runs (spin-polarised): from 3.4 min (6 atoms, 243 k-points, 6 steps) to 28 min (12 atoms, 96 k-points, 4 steps) on 16 vCPUs (Intel Xeon), summing to 45 min.", "Our DFT code, r²SCAN+rVV10 relaxation, 2 runs (12 atoms, 240 k-points, spin-polarised, 4 steps): 33 to 56 min each on 32 vCPUs (Intel Xeon).", "Our DFT code, r²SCAN+rVV10 single point (6 atoms, 243 k-points, light settings): 15 s on 4 vCPUs (Intel Xeon Platinum 8259CL).", "Our DFT code, r²SCAN+rVV10 relaxation, with its SCF unconverged, 3 runs (12 atoms, spin-polarised): from 3.2 min (240 k-points) to 4.3 min (96 k-points) on 16 vCPUs, summing to 11 min.", "Our DFT code, r²SCAN+rVV10 single point with band energies (6 atoms, 484 k-points, bands at 338 k-points, spin-polarised): 8.3 min on 16 vCPUs (Intel Xeon).", "Our DFT code, r²SCAN+rVV10 single point with density of states (6 atoms, 128 k-points, 1,024-point k-mesh for the density of states, spin-polarised): 98 s on 16 vCPUs (AMD EPYC).", "Our DFT code, r²SCAN+rVV10+SOC single point with density of states (6 atoms, 128 k-points, 1,024-point k-mesh for the density of states): 37 min on 16 vCPUs (Intel Xeon).", "Together these used 98 vCPU-hours."]}}